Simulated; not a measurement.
{"formula": "RbInBr6", "space_group": "P1", "property": "relaxed structure and formation energy", "method": {"name": "r²SCAN+rVV10", "program": "dft"}, "notes": ["The hull is built from a list of measured and predicted phases of these elements, in the same method. Most of those were relaxed by a learned potential and then loosely by DFT, which in a few left the potential's cell as it was.", "A label such as Br1 counts that element's sites, in the structure's order.", "The formation energy is relative to bcc Rb, fcc In and solid Br₂.", "The gap of a halide in r²SCAN+rVV10 is typically 25 to 35% too narrow, by our tests."], "caution": "Some of these results are doubtful; see the notes after them.", "structure": {"cell": {"a": 5.562, "b": 6.77, "c": 8.461, "alpha": 93.93, "beta": 73.07, "gamma": 71.31}, "sites": [["Rb", "1a", 0, 0, 0], ["In", "1a", -0.0369, 0.1564, 0.5089], ["Br", "1a", 0.0873, 0.3529, 0.7205], ["Br", "1a", 0.1015, 0.4984, 0.1534], ["Br", "1a", 0.3849, 0.9462, 0.2663], ["Br", "1a", 0.5221, 0.4718, 0.9533], ["Br", "1a", 0.7776, 0.9003, 0.6569], ["Br", "1a", 0.6404, 0.4134, 0.3962]], "relaxed_in": "r²SCAN+rVV10", "before_relaxation": {"source": "a calculated one from the Open Quantum Materials Database", "space_group": "P1", "cell": {"a": 5.687, "b": 6.644, "c": 8.793, "alpha": 88.36, "beta": 73.43, "gamma": 84.78}, "sites": [["Rb", "1a", 0, 0, 0], ["In", "1a", 0.0484, 0.1883, 0.4729], ["Br", "1a", 0.2248, 0.4111, 0.6377], ["Br", "1a", 0.3169, 0.4722, 0.0565], ["Br", "1a", 0.3688, 0.9499, 0.2816], ["Br", "1a", 0.7298, 0.474, 0.8763], ["Br", "1a", 0.7649, 0.9592, 0.6611], ["Br", "1a", 0.8304, 0.4106, 0.3008]]}}, "values": {"formation_energy_eV_per_atom": -0.991, "energy_above_hull_meV_per_atom": 44, "cohesive_energy_eV_per_atom": 2.54, "band_gap_eV": 2.47, "gap_is_direct": false, "least_direct_gap_eV": 2.49, "density_g_per_cm3": 3.97, "volume_Å3_per_atom": 35.51, "magnetic_order": "none", "dimensions_of_bonding": 3, "is_polar": true, "nearest_neighbours_Å": {"Br–Br": 2.4, "In–Br": 2.52, "Rb–Br": 3.49}, "neighbours": {"Rb": "10 Br (9 at 3.49 to 3.80 and 1 at 4.26 Å) [2 more Br at 4.64 to 4.78 Å]", "In": "4 Br (1 at 2.52, 2 at 2.53 and 1 at 2.54 Å) [InBr₄ tetrahedron, angles 106 to 114°]", "Br1 and Br6": "1 In at 2.53 to 2.54 Å, 1 Br at 2.99 to 3.03 Å (In–Br–Br 88 to 91°) and 1 Rb at 3.52 to 3.78 Å", "Br2 and Br4": "2 Br (1 at 2.40 and 1 at 2.99 to 3.03 Å) (166 to 169° apart) and 2 Rb at 3.57 to 3.80 Å", "Br3": "1 In at 2.53 Å and 2 Rb at 3.49 and 3.65 Å", "Br5": "1 In at 2.52 Å and 2 Rb at 3.57 and 4.26 Å"}, "lowest_mixture_of_other_formulas": [{"formula": "InBr3", "space_group": "C2/m", "share_of_atoms": 0.5, "formation_energy_eV_per_atom": -1.007, "structure_is_from": "the Materials Project"}, {"formula": "RbBr3", "space_group": "Pnma", "share_of_atoms": 0.5, "formation_energy_eV_per_atom": -1.063, "structure_is_by_analogy": true}], "energy_above_that_mixture_meV_per_atom": 44}, "notes_on_the_results": {"notes": ["DFT reaches this structure both by itself and after a learned potential has taken the relaxation's first steps. No distortion of lower symmetry was looked for, except any that an order of spins or orbitals brings, so the crystal may be unstable against one.", "The crystal's relaxation moved far from the starting structure.", "No moments survive from a start with parallel spins.", "The band gap is indirect, from the zone-boundary point k = (0.5, 0.5, 0.5) to a point near k = (0.22, 0.12, −0.08). The least direct gap lies at the zone-boundary point k = (0.5, 0.5, 0.5). Here k is in the reciprocal axes of the conventional cell."], "on_the_method": {"known_error": "On compounds with a large volume per atom in our tests, it missed measured formation enthalpies by 0.06 eV per atom and volumes by 1.7% on average. Its competing phases and elements may have used any of our builds. Put on one zero, their energies agreed within 0.13 meV per atom in nine of ten, but about one magnetic run in fifty ended in another state."}}, "run_times": {"relaxation_and_ground_state": ["The learned potential PET-MAD, first guess at the structure, which DFT may not use (8 atoms): 13 s on 4 vCPUs (Intel Xeon).", "r²SCAN+rVV10 single point, 2 runs (8 atoms, spin-polarised): 22 s (32 k-points) and 23 s (36 k-points) on 4 vCPUs (Intel Xeon).", "r²SCAN+rVV10 relaxation, 5 runs (8 atoms): from 3 s (40 k-points, 2 steps) to 12 s (24 k-points, 12 steps) on 16 vCPUs, summing to 38 s.", "r²SCAN+rVV10 single point with band energies, 2 runs (8 atoms, 40 k-points): 5 s (bands at 130 k-points) and 11 s (bands at 60 k-points) on 16 vCPUs.", "r²SCAN+rVV10 single point with band energies, 3 runs (8 atoms, 40 k-points): from 14 s (bands at 15 k-points) to 21 s (bands at 30 k-points) on 4 vCPUs (Intel Xeon), summing to 49 s.", "Together these used 22 vCPU-minutes."]}}